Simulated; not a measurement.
{"formula": "ZrSnO4", "space_group": "I4_1/a", "property": "refractive index and optical absorption", "method": {"name": "r²SCAN by independent particles, moved to HSE06's gap, without excitons, local fields, phonons or spin–orbit coupling", "program": "dft", "known_error": "In our tests on 54 crystals with direct gaps over 1.2 eV, it missed the refractive index measured below the gap by 3% on average, while Abbe numbers were about a quarter too high, and absorption near the edge was often only half the measured."}, "notes": ["The remaining notes are on the crystal's structure and ground state.", "The gap in r²SCAN is typically 20 to 30% too narrow, by our tests."], "caution": "The crystal's structure or ground state is in some doubt; see the notes after the results.", "values": {"refractive_index_at_long_wavelengths": 2.09, "electronic_permittivity": 4.37, "refractive_index_at_589_nm": 2.13, "refractive_index_at_589_nm_by_polarisation": {"across c": 2.16, "along c": 2.08}, "birefringence_at_long_wavelengths": 0.07, "birefringence_at_589_nm": 0.075, "abbe_number": 36, "onset_of_direct_absorption_at_1_per_μm_eV": 5.05, "onset_above_band_gap_eV": 0.06, "onset_of_direct_absorption_at_10_per_μm_eV": 5.49, "direct_absorption_at_589_nm_per_μm": 0, "efficiency_of_an_ideal_solar_cell_0.5_μm_thick_by_direct_absorption_percent": 0.0}, "structure": {"origin_choice": 2, "cell": {"a": 5.088, "c": 10.625}, "sites": [["Zr", "4a", 0, 0.25, 0.125], ["Sn", "4b", 0, 0.25, 0.625], ["O", "16f", 0.2078, 0.0178, 0.2833]], "relaxed_in": "r²SCAN", "starting_structure": "a calculated one from the Open Quantum Materials Database"}, "ground_state": {"method": "r²SCAN", "program": "dft", "energy_above_hull_meV_per_atom": 82, "magnetic_order": "none"}, "notes_on_the_results": {"notes": ["Every transition is moved up by 1.04 eV, which makes the least direct gap 4.99 eV, as in HSE06. That is also its band gap.", "The transition across r²SCAN's least direct gap, at Γ, is allowed: its Kane energy 2|p|²/m is 2.00 eV, as a mean over polarisations (0.00 across c and 6.0 along c). Another strong transition lies only 0.15 eV higher, and isn't counted.", "Some polarisation reaches 1 per μm at 4.99 eV, and at 5.14 eV all of them do, a spread of 0.14 eV. By axis, it is first reached at 5.14 eV across c and 4.99 eV along c.", "Up to 12 eV, the mean ε₂, smoothed by 0.1 eV, has peaks of 5.9 at 7.1 eV and 6.3 at 9.4 eV.", "The onsets share the error of HSE06's gap. In our tests on crystals other than halides to which it gave 4 to 6 eV, HSE06 missed 14 measured band gaps by 0.4 eV on average, nearly always too narrow, and 28 edges of absorption by as much, either way.", "The remaining notes are on the crystal's structure and ground state.", "Another structure of this formula, one from Alexandria in space group Cmmm, lies 41 meV per atom below the crystal."]}, "run_times": {"this_property": ["HSE06 single point with band energies (12 atoms, 4×4×4 k-mesh, bands at 1 k-point): 16 s on 16 vCPUs (AMD EPYC).", "r²SCAN single point with independent-particle optics, 2 runs (12 atoms, 128 k-points): 10 s (1 k-point for the optics, 30 empty bands) and 2.1 min (43 empty bands, k·p interpolation between the k-points) on 4 vCPUs (AMD EPYC).", "Together these used 13 vCPU-minutes."]}}